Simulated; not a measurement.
{"material": "amorphous Ta₀.₈La₀.₂O₁.₉₇N₀.₂₂ on monolayer WSe₂", "family": "amorphous insulators on monolayer channels", "design": {"channel": "WSe2", "host": "Ta", "guest": "La", "share": 0.2, "nitrogen": 0.1}, "what": "one periodic stack of amorphous Ta₀.₈La₀.₂O₁.₉₇N₀.₂₂ and monolayer WSe₂, with two interfaces", "formula": "La7Ta29W12H8N8O75Se24", "method": "A stack is periodic, with one perfect trigonal prismatic sheet of 12 formula units between the two faces of a film of the insulator. The film was melted and quenched alone by the learned potential PET-MAD, with every mass set to 25 u, and four hydrogens on each face, which extra anions balance (two H₂O in an oxide). Restraints kept it within 21 Å, the anions apart, and each hydrogen on an anion near its face. That potential, with D3's dispersion, laid the sheet on the film and set the stack's height. Then r²SCAN+rVV10 relaxed its atoms for up to about eight steps at Γ, and r²SCAN at one other k-point lined up the sheet and the film's middle by the potentials at their atoms. The insulator's edges are medians over 6 cells of the glass alone, which PET-MAD quenched and r²SCAN relaxed. They are from PBE0 with 1/ε∞ of exact exchange, in one snapshot of PET-MAD's zero-point and 300 K vibrations. The sheet is cut from the 2H crystal, as r²SCAN+rVV10 relaxes that. Its edges are the free sheet's in HSE06, each moved as spin–orbit coupling moves r²SCAN's. The code is our DFT code, but for the crystal, the spin–orbit shifts and the glass's ε∞, which are VASP's.", "check_against_measurements": {"summary": "This method failed its check, against 20 barriers for holes by photoemission on MoS₂ and WS₂ of one or more layers. A change of insulator was 1.31 eV off (root mean square), where 0.5 was allowed and predicting no change gives 1.28. The values were 1.0 eV off, and the worst, one each of TiO₂ and ZnO, 2.5 eV. Three changes of channel on silica were 0.95 eV off, against 0.57. Six conduction edges by internal photoemission were from 0.4 eV too low to 1.4 eV too high. These figures are from before hydrogen was tethered to the anions in the melt. The channel's gap, which the barrier for electrons subtracts, is unchecked, as are the density, the permittivity and the bonds.", "properties": {}}, "caveats": ["The barriers rest on the dipoles of the film's faces, which the potential and the assumed amount of hydrogen set, and the standard errors leave that out. The potential feels no long-range field, and nothing keeps a film unpolarised. So a stack's barriers are for the film's middle, between faces whose own can differ by 2 eV. An insulator that is grown on a sheet may meet it quite differently, and its screening of the sheet's gap isn't included.", "A stack has a gap if r²SCAN gives it over 0.3 eV at its one k-point. The others are averaged in, and the mean is unsound if they are the majority.", "By our own rule, a cell is partly crystallised if its cations' strongest Bragg peak is over half a perfect crystal's. Glassy ones have 0.15 to 0.4 of it, and some lie between.", "The hybrid's gaps of these glasses can miss those of real films by about 2 eV either way. Silica's is 9.9 eV against a measured 8.9 (Afanas'ev and Stesmans, 2000).", "The quick quench leaves defects in some films, such as molecules of water, or silicon with under four anions."], "this_stack": {"electron_barrier_ev": 0.196, "hole_barrier_ev": 2.938, "r2scan_gap_at_one_k_point_ev": 1.796}, "mean_of_all_stacks": {"electron_barrier_ev": 0.647, "hole_barrier_ev": 2.483, "percent_with_a_gap": 100.0}, "partly_crystallised": false, "strongest_bragg_peak_of_the_cations": 0.326, "closest_pair_across_without_hydrogen": {"atoms": "Se–O", "angstrom": 2.91}, "hydrogens_on_no_anion": 0, "oxygens_with_two_or_more_hydrogens": 0, "quench_ps": 14.4, "structure_from_learned_potential": {"lattice_angstrom": [[11.424, 0.0, 0.0], [-5.712, 9.894, 0.0], [0.0, 0.0, 24.777]], "sites_fractional": [["W", 0.1715, 0.6523, 0.0582], ["Se", 0.839, 0.3178, 0.9908], ["Se", 0.8388, 0.3172, 0.1249], ["W", 0.3388, 0.9833, 0.0564], ["Se", 0.0047, 0.6494, 0.9902], ["Se", 0.0047, 0.6514, 0.1252], ["W", 0.1733, 0.1503, 0.0577], ["Se", 0.837, 0.8167, 0.9905], ["Se", 0.8399, 0.8182, 0.1249], ["W", 0.3401, 0.4843, 0.0589], ["Se", 0.0069, 0.1506, 0.9916], ["Se", 0.0064, 0.1505, 0.1249], ["W", 0.5058, 0.818, 0.0583], ["Se", 0.1728, 0.486, 0.9928], ["Se", 0.1709, 0.4837, 0.1246], ["W", 0.5064, 0.3174, 0.0582], ["Se", 0.1717, 0.9837, 0.9896], ["Se", 0.1718, 0.9812, 0.1226], ["W", 0.6723, 0.6505, 0.0586], ["Se", 0.3408, 0.3183, 0.9912], ["Se", 0.3387, 0.316, 0.1255], ["W", 0.8388, 0.984, 0.0579], ["Se", 0.5059, 0.6507, 0.9915], ["Se", 0.5055, 0.6516, 0.1263], ["W", 0.6722, 0.1509, 0.0576], ["Se", 0.3395, 0.8164, 0.9903], ["Se", 0.3383, 0.8182, 0.1248], ["W", 0.8385, 0.4842, 0.0581], ["Se", 0.5068, 0.1519, 0.9901], ["Se", 0.5036, 0.1483, 0.1242], ["W", 0.0042, 0.8158, 0.0568], ["Se", 0.6724, 0.4846, 0.9912], ["Se", 0.6722, 0.4837, 0.1257], ["W", 0.0046, 0.3167, 0.058], ["Se", 0.6723, 0.984, 0.9909], ["Se", 0.6731, 0.9853, 0.1248], ["O", 0.1153, 0.242, 0.5255], ["Ta", 0.619, 0.2475, 0.8036], ["Ta", 0.803, 0.6226, 0.4184], ["O", 0.583, 0.4, 0.7666], ["O", 0.1985, 0.3565, 0.8893], ["O", 0.2157, 0.6579, 0.4671], ["O", 0.4846, 0.0669, 0.7568], ["O", 0.6147, 0.9495, 0.6712], ["O", 0.7174, 0.9287, 0.5565], ["O", 0.0516, 0.4499, 0.8498], ["Ta", 0.0613, 0.9599, 0.2847], ["O", 0.6777, 0.1394, 0.8351], ["Ta", 0.6202, 0.13, 0.4208], ["O", 0.1649, 0.9435, 0.3394], ["O", 0.7915, 0.544, 0.3455], ["Ta", 0.0149, 0.7189, 0.7218], ["Ta", 0.5141, 0.5363, 0.4962], ["O", 0.1315, 0.497, 0.57], ["O", 0.6381, 0.9841, 0.4504], ["Ta", 0.673, 0.6358, 0.6752], ["Ta", 0.5627, 0.7097, 0.8038], ["Ta", 0.7896, 0.7956, 0.5382], ["O", 0.2634, 0.6904, 0.3362], ["N", 0.4604, 0.3529, 0.5233], ["Ta", 0.1825, 0.7111, 0.4013], ["O", 0.6374, 0.1844, 0.4992], ["O", 0.3251, 0.9632, 0.6505], ["Ta", 0.9113, 0.1177, 0.3153], ["O", 0.0647, 0.5959, 0.7008], ["Ta", 0.5685, 0.0639, 0.2782], ["Ta", 0.585, 0.8347, 0.6185], ["La", 0.2912, 0.5743, 0.696], ["N", 0.4689, 0.171, 0.424], ["O", 0.8142, 0.7839, 0.3888], ["O", 0.3079, 0.0683, 0.5245], ["O", 0.2882, 0.899, 0.4126], ["O", 0.1731, 0.1076, 0.4456], ["O", 0.2558, 0.8236, 0.5486], ["N", 0.7593, 0.806, 0.6266], ["Ta", 0.3916, 0.0114, 0.5798], ["O", 0.5822, 0.7875, 0.3655], ["O", 0.8751, 0.1883, 0.4873], ["O", 0.0567, 0.8862, 0.6806], ["Ta", 0.3574, 0.0561, 0.3565], ["O", 0.8609, 0.7028, 0.4913], ["Ta", 0.5881, 0.3956, 0.5862], ["O", 0.6199, 0.5845, 0.8506], ["Ta", 0.9504, 0.9458, 0.6452], ["Ta", 0.1201, 0.3197, 0.5971], ["O", 0.3458, 0.2184, 0.3459], ["O", 0.398, 0.069, 0.2792], ["O", 0.6783, 0.8804, 0.8241], ["O", 0.8465, 0.6308, 0.6791], ["O", 0.4674, 0.2182, 0.8431], ["O", 0.3875, 0.7279, 0.6031], ["O", 0.7692, 0.2523, 0.3769], ["La", 0.3652, 0.3444, 0.8277], ["La", 0.8571, 0.3818, 0.6635], ["O", 0.453, 0.7346, 0.7565], ["O", 0.5371, 0.9791, 0.5715], ["Ta", 0.2705, 0.6553, 0.5416], ["La", 0.0917, 0.8858, 0.4871], ["O", 0.9691, 0.5054, 0.2905], ["Ta", 0.7147, 0.868, 0.4167], ["N", 0.6368, 0.5945, 0.5564], ["O", 0.7595, 0.4202, 0.8351], ["O", 0.1913, 0.8455, 0.7561], ["O", 0.2868, 0.4222, 0.7518], ["La", 0.1146, 0.2104, 0.7249], ["Ta", 0.7281, 0.1081, 0.5365], ["Ta", 0.7194, 0.5484, 0.8018], ["O", 0.8483, 0.0468, 0.3846], ["O", 0.7574, 0.4242, 0.5855], ["N", 0.6522, 0.2505, 0.2466], ["O", 0.8733, 0.1518, 0.8854], ["O", 0.9483, 0.2366, 0.7753], ["O", 0.5707, 0.4479, 0.657], ["O", 0.4066, 0.5958, 0.8527], ["O", 0.7534, 0.0987, 0.2839], ["O", 0.2841, 0.1438, 0.7359], ["O", 0.641, 0.7466, 0.4779], ["O", 0.0795, 0.2658, 0.4059], ["Ta", 0.1291, 0.4964, 0.3012], ["Ta", 0.3213, 0.0094, 0.7251], ["O", 0.8177, 0.2086, 0.5946], ["O", 0.9814, 0.7791, 0.262], ["O", 0.0208, 0.3027, 0.2949], ["O", 0.0953, 0.1297, 0.3272], ["O", 0.7239, 0.2647, 0.7335], ["O", 0.9147, 0.6683, 0.7852], ["La", 0.721, 0.0467, 0.7563], ["O", 0.5222, 0.6664, 0.6604], ["O", 0.0596, 0.1301, 0.6234], ["O", 0.3819, 0.5891, 0.5128], ["N", 0.8967, 0.952, 0.4797], ["O", 0.2422, 0.5719, 0.2442], ["Ta", 0.006, 0.1412, 0.4665], ["O", 0.0499, 0.3481, 0.6631], ["O", 0.5043, 0.8986, 0.2435], ["O", 0.3513, 0.367, 0.4332], ["Ta", 0.3626, 0.2155, 0.47], ["O", 0.4962, 0.1977, 0.5995], ["O", 0.0604, 0.5021, 0.3815], ["O", 0.9719, 0.8803, 0.57], ["O", 0.1915, 0.0605, 0.2337], ["La", 0.4531, 0.7099, 0.2875], ["O", 0.6195, 0.5302, 0.4358], ["O", 0.1254, 0.1851, 0.8192], ["O", 0.8949, 0.0012, 0.7062], ["O", 0.8973, 0.9721, 0.2731], ["N", 0.6739, 0.6706, 0.7498], ["O", 0.0243, 0.7199, 0.4094], ["O", 0.8421, 0.476, 0.4348], ["N", 0.5225, 0.0295, 0.3552], ["O", 0.282, 0.4527, 0.3312], ["Ta", 0.0242, 0.2675, 0.8445], ["Ta", 0.8727, 0.4404, 0.3636], ["Ta", 0.2391, 0.2961, 0.3689], ["O", 0.2872, 0.3989, 0.6219], ["H", 0.9501, 0.6862, 0.2719], ["H", 0.2834, 0.0751, 0.2431], ["H", 0.5999, 0.2978, 0.2375], ["H", 0.749, 0.3067, 0.2342], ["H", 0.223, 0.4418, 0.9061], ["H", 0.3252, 0.597, 0.8435], ["H", 0.9777, 0.4636, 0.8393], ["H", 0.7828, 0.1385, 0.8711]]}, "structure_after_r2scan": {"lattice_angstrom": [[11.424, 0.0, 0.0], [-5.712, 9.894, 0.0], [0.0, 0.0, 24.777]], "sites_fractional": [["W", 0.2008, 0.6358, 0.0634], ["Se", 0.8675, 0.301, 0.9957], ["Se", 0.8683, 0.3011, 0.1308], ["W", 0.3693, 0.9674, 0.0624], ["Se", 0.0341, 0.6336, 0.9952], ["Se", 0.0342, 0.635, 0.1308], ["W", 0.202, 0.1344, 0.0631], ["Se", 0.8667, 0.8006, 0.9952], ["Se", 0.8684, 0.8017, 0.1302], ["W", 0.3688, 0.4677, 0.0634], ["Se", 0.0354, 0.1336, 0.9958], ["Se", 0.0349, 0.1338, 0.1306], ["W", 0.5342, 0.8011, 0.0634], ["Se", 0.2014, 0.4698, 0.9974], ["Se", 0.2, 0.4663, 0.1298], ["W", 0.535, 0.3011, 0.0632], ["Se", 0.2017, 0.9676, 0.9952], ["Se", 0.2014, 0.9649, 0.1287], ["W", 0.7012, 0.6349, 0.0633], ["Se", 0.369, 0.3015, 0.9956], ["Se", 0.3683, 0.3008, 0.1306], ["W", 0.8681, 0.9677, 0.0629], ["Se", 0.5347, 0.6347, 0.9959], ["Se", 0.5342, 0.6348, 0.1313], ["W", 0.7013, 0.1346, 0.0632], ["Se", 0.3683, 0.8006, 0.9953], ["Se", 0.3672, 0.801, 0.1305], ["W", 0.8684, 0.4679, 0.0632], ["Se", 0.5357, 0.1353, 0.9953], ["Se", 0.5344, 0.1338, 0.1308], ["W", 0.0334, 0.7997, 0.0623], ["Se", 0.7015, 0.4682, 0.9958], ["Se", 0.7018, 0.4682, 0.1307], ["W", 0.0335, 0.2994, 0.0629], ["Se", 0.7005, 0.9674, 0.9959], ["Se", 0.702, 0.968, 0.1306], ["O", 0.0851, 0.2422, 0.5224], ["Ta", 0.6265, 0.2564, 0.8026], ["Ta", 0.7912, 0.6176, 0.4158], ["O", 0.5892, 0.4059, 0.7619], ["O", 0.1947, 0.3325, 0.8906], ["O", 0.1908, 0.6576, 0.4654], ["O", 0.4864, 0.0697, 0.7562], ["O", 0.6064, 0.9529, 0.6706], ["O", 0.7015, 0.9296, 0.5544], ["O", 0.0411, 0.4229, 0.8565], ["Ta", 0.0725, 0.989, 0.2766], ["O", 0.6883, 0.1539, 0.8347], ["Ta", 0.6209, 0.1416, 0.4228], ["O", 0.1629, 0.9662, 0.3342], ["O", 0.7712, 0.5514, 0.3371], ["Ta", 0.0088, 0.7318, 0.7189], ["Ta", 0.4956, 0.5376, 0.4922], ["O", 0.1128, 0.5024, 0.5697], ["O", 0.6295, 0.9901, 0.4506], ["Ta", 0.657, 0.6384, 0.6738], ["Ta", 0.5423, 0.7044, 0.8031], ["Ta", 0.772, 0.793, 0.5371], ["O", 0.2508, 0.6952, 0.3351], ["N", 0.4458, 0.3558, 0.5218], ["Ta", 0.1587, 0.7084, 0.3991], ["O", 0.6308, 0.1921, 0.5009], ["O", 0.3225, 0.9692, 0.649], ["Ta", 0.9153, 0.1362, 0.3185], ["O", 0.0508, 0.6035, 0.6962], ["Ta", 0.5716, 0.0777, 0.2848], ["Ta", 0.5703, 0.8389, 0.6169], ["La", 0.2735, 0.568, 0.6932], ["N", 0.4605, 0.1734, 0.426], ["O", 0.797, 0.781, 0.3875], ["O", 0.2949, 0.0749, 0.5229], ["O", 0.2664, 0.8996, 0.4083], ["O", 0.157, 0.1139, 0.4454], ["O", 0.246, 0.8316, 0.5455], ["N", 0.7408, 0.8072, 0.6236], ["Ta", 0.3821, 0.0173, 0.5779], ["O", 0.5725, 0.7991, 0.3641], ["O", 0.8564, 0.1924, 0.4784], ["O", 0.0522, 0.8993, 0.678], ["Ta", 0.3527, 0.0664, 0.3584], ["O", 0.8433, 0.7, 0.4892], ["Ta", 0.576, 0.4006, 0.5842], ["O", 0.6055, 0.5809, 0.8474], ["Ta", 0.9334, 0.9447, 0.6428], ["Ta", 0.0898, 0.3163, 0.595], ["O", 0.3422, 0.2328, 0.3529], ["O", 0.4138, 0.1036, 0.2828], ["O", 0.6534, 0.8756, 0.8243], ["O", 0.8373, 0.6488, 0.6762], ["O", 0.4716, 0.2236, 0.8404], ["O", 0.3721, 0.7329, 0.601], ["O", 0.7625, 0.2505, 0.3744], ["La", 0.3627, 0.3406, 0.8241], ["La", 0.8495, 0.3897, 0.6616], ["O", 0.4317, 0.726, 0.7553], ["O", 0.5315, 0.9905, 0.5713], ["Ta", 0.2537, 0.6582, 0.54], ["La", 0.0776, 0.8878, 0.4864], ["O", 0.963, 0.5267, 0.2779], ["Ta", 0.7053, 0.8685, 0.4156], ["N", 0.6202, 0.5947, 0.5537], ["O", 0.7609, 0.4327, 0.8338], ["O", 0.1857, 0.8525, 0.7529], ["O", 0.276, 0.4169, 0.7478], ["La", 0.1076, 0.2046, 0.7224], ["Ta", 0.7238, 0.1122, 0.5334], ["Ta", 0.7147, 0.5551, 0.7997], ["O", 0.8494, 0.0486, 0.3863], ["O", 0.7448, 0.4265, 0.584], ["N", 0.6902, 0.2922, 0.2688], ["O", 0.8757, 0.1121, 0.8873], ["O", 0.9443, 0.2231, 0.7775], ["O", 0.5567, 0.4509, 0.6549], ["O", 0.3879, 0.5836, 0.8513], ["O", 0.7508, 0.0982, 0.286], ["O", 0.29, 0.1526, 0.7345], ["O", 0.6238, 0.7472, 0.4764], ["O", 0.065, 0.2711, 0.3998], ["Ta", 0.118, 0.5159, 0.2962], ["Ta", 0.324, 0.0161, 0.7242], ["O", 0.8371, 0.2197, 0.5875], ["O", 0.0031, 0.8122, 0.2504], ["O", 0.0031, 0.3206, 0.2952], ["O", 0.1048, 0.16, 0.3201], ["O", 0.7262, 0.2678, 0.7318], ["O", 0.9076, 0.6835, 0.782], ["La", 0.7148, 0.0456, 0.7571], ["O", 0.5067, 0.6687, 0.6578], ["O", 0.039, 0.128, 0.621], ["O", 0.3658, 0.5963, 0.51], ["N", 0.8785, 0.9528, 0.4793], ["O", 0.2373, 0.5882, 0.2406], ["Ta", 0.9883, 0.1403, 0.4613], ["O", 0.0356, 0.3497, 0.6649], ["O", 0.4972, 0.9156, 0.2487], ["O", 0.3361, 0.3789, 0.4358], ["Ta", 0.3488, 0.2197, 0.4688], ["O", 0.4817, 0.203, 0.5975], ["O", 0.0273, 0.5165, 0.3711], ["O", 0.9548, 0.8746, 0.5683], ["O", 0.2104, 0.1009, 0.2294], ["La", 0.4453, 0.7158, 0.2849], ["O", 0.6059, 0.5324, 0.4344], ["O", 0.1271, 0.1757, 0.8155], ["O", 0.8796, 0.9967, 0.705], ["O", 0.9058, 0.9946, 0.2735], ["N", 0.6559, 0.6719, 0.7481], ["O", 0.0043, 0.7255, 0.41], ["O", 0.8121, 0.463, 0.4202], ["N", 0.5144, 0.0332, 0.3587], ["O", 0.2738, 0.4675, 0.3289], ["Ta", 0.0198, 0.2444, 0.8465], ["Ta", 0.8372, 0.4333, 0.3427], ["Ta", 0.2336, 0.3138, 0.3677], ["O", 0.2604, 0.395, 0.6171], ["H", 0.9739, 0.7177, 0.2552], ["H", 0.3008, 0.1168, 0.2408], ["H", 0.6347, 0.3336, 0.255], ["H", 0.7655, 0.3175, 0.2412], ["H", 0.2168, 0.4161, 0.9086], ["H", 0.3051, 0.585, 0.845], ["H", 0.9646, 0.4352, 0.849], ["H", 0.7866, 0.1021, 0.8801]]}, "definitions": "The barrier for holes is the channel's valence edge less the insulator's, and that for electrons is the insulator's conduction edge less the channel's. By our own rule, the glass's valence edge passes over one filled level for every 20 anions, which in oxides usually puts it 0.2 to 0.7 eV under the highest, and with nitrogen can put it further. Its conduction edge passes over up to as many empty levels that are spread over fewer than ten atoms.", "run_times": ["r²SCAN and HSE06 on the channel in our DFT code, 2 runs (3 to 12 atoms): 24 to 45 s each on 16 vCPUs (AMD EPYC, Intel Xeon).", "melt, quench and vibrations of the glass with PET-MAD, 6 runs (96 atoms): 2,032 to 2,554 s each on 4 vCPUs (AMD EPYC).", "r²SCAN relaxation of the glass in our DFT code, 6 runs (96 atoms): 201 to 747 s each on 16 vCPUs (AMD EPYC, Intel Xeon).", "levels of the glass in our DFT code, once with HSE06 and twice with dielectric-dependent PBE0, 6 runs (96 atoms): 239 to 379 s each on 16 vCPUs (AMD EPYC, Intel Xeon).", "melt and quench of the film with PET-MAD, 16 runs (127 atoms): 1,803 to 2,802 s each on 4 vCPUs (AMD EPYC).", "relaxation of the sheet on the film with PET-MAD and D3, 16 runs (163 atoms): 360 to 1,049 s each on 4 vCPUs (AMD EPYC).", "r²SCAN+rVV10 relaxation of the stack in our DFT code, 16 runs (163 atoms): 88 to 225 s each on 16 vCPUs (AMD EPYC, Intel Xeon)."]}